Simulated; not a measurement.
{"formula": "Ba8AuZn2", "space_group": "C2/m", "property": "magnetic ground state among collinear orders", "method": {"name": "r²SCAN", "program": "dft", "known_error": "On metals with no moment on V to Ni or in an f shell in our tests, it told rightly whether a magnet has a net moment or is an antiferromagnet in 4 of 7, gave moments to 7 of 18 that have no magnetic order, and made weak magnets' moments several times too large. Its competing phases and elements may have used any of our builds. Put on one zero, their energies agreed within 0.13 meV per atom in nine of ten, but about one magnetic run in fifty ended in another state."}, "notes": ["The moments are spins alone, and a site's is that within a sphere whose radius is about 0.4 of its atom's shortest bond.", "A label such as Ba2 counts that element's sites, in the structure's order.", "The values with spin–orbit coupling rest on a further run, with no atom moved and the spins started along c. All the others leave it out.", "r²SCAN can give a metal moments that are too large, or that the real one lacks, and can choose the wrong order."], "caution": "Some of these results are doubtful; see the notes after them.", "structure": {"cell": {"a": 21.247, "b": 5.84, "c": 7.992, "beta": 102.15}, "sites": [["Ba", "4i", 0.0887, 0, 0.4141], ["Ba", "4i", 0.1619, 0, 0.9685], ["Ba", "4i", 0.2854, 0, 0.668], ["Ba", "4i", 0.4591, 0, 0.1944], ["Au", "2a", 0, 0, 0], ["Zn", "4i", 0.3058, 0, 0.2634]], "relaxed_in": "r²SCAN", "starting_structure": "a calculated one from the Alexandria database"}, "values": {"magnetic_order": "ferromagnetic", "kind_of_order_is_decided_in_this_method": false, "net_moment_μB_per_formula_unit": 0.59, "magnetisation_T": 0.014, "site_moments_μB": {"Ba2": 0.04, "Ba3": 0.06, "Ba4": -0.03, "Zn": 0.07}, "spin_polarisation_at_fermi_level_percent": -16, "with_spin_orbit": {"net_spin_moment_μB_per_formula_unit": 0.84}, "without_it_on_the_same_k_points": {"net_spin_moment_μB_per_formula_unit": 0.85}, "list_of_orders": [{"order": "parallel spins", "energy_meV_per_magnetic_atom": 0}, {"order": "no moments", "energy_meV_per_magnetic_atom": 25}]}, "ground_state": {"method": "r²SCAN", "program": "dft", "energy_above_hull_meV_per_atom": 60}, "notes_on_the_results": {"notes": ["By their coarse meshes of k-points, the list's energies can be several meV off.", "The polarisation is averaged over about 0.1 eV, and is negative since it favours the minority spin.", "The magnetic order is undecided, since no order with opposed spins was tried. The values are for parallel spins.", "This is the lowest state found from two collinear starts. The list's distances and energies, per Zn, are from rougher runs with fewer k-points, on the structure relaxed from parallel spins. With the two compared states relaxed and with the full k-points, the best other state lies 16.9 meV per Zn higher. Most of the moment lies outside the spheres of the atoms that count as magnetic, so these energies aren't couplings between those atoms' spins.", "Its states at the Fermi level have no value with spin–orbit coupling, since the ground state and the further runs with it and without it don't all have the same net moment, which may or may not be the coupling's doing."]}}